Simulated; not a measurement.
{"formula": "Pt2Cu3Ga", "space_group": "Pmm2", "property": "electric field gradients and quadrupole couplings", "method": {"name": "r²SCAN", "program": "dft", "known_error": "These runs use's own PAW data, which differ from the ground state's."}, "notes": ["The gradients are for atoms at rest. Vzz is the tensor's principal value of largest size. A coupling is the size of eQVzz/h, for the isotope's tabulated quadrupole moment Q (Stone, IAEA, INDC(NDS)-0833, 2021). A site's number counts its element's sites in the structure's order.", "Spin–orbit coupling is left out, which can move the gradients at and beside Pt. In our tests it moved some heavy elements' by next to nothing, and Bi's in Bi₂Se₃ by over half."], "caution": "Some of these results are doubtful; see the notes after them.", "structure": {"cell": {"a": 2.736, "b": 4.106, "c": 7.102}, "sites": [["Pt", "1a", 0, 0, 0], ["Pt", "1b", 0, 0.5, 0.4886], ["Cu", "1c", 0.5, 0, 0.3344], ["Cu", "1c", 0.5, 0, 0.6634], ["Cu", "1d", 0.5, 0.5, 0.8219], ["Ga", "1d", 0.5, 0.5, 0.1604]], "relaxed_in": "r²SCAN", "starting_structure": "a calculated one from the Alexandria database"}, "values": {"sites": {"Pt1": {"Vzz_1e21_V_per_m2": -20.2, "asymmetry": 0.47, "Vzz_axis": "along a (towards a neighbouring Pt)"}, "Pt2": {"Vzz_1e21_V_per_m2": -25.5, "asymmetry": 0.36, "Vzz_axis": "along a (towards a neighbouring Pt)"}, "Cu1": {"Vzz_1e21_V_per_m2": -0.72, "asymmetry": 0.34, "isotope": "63Cu", "quadrupole_coupling_size_MHz": 3.85, "highest_NQR_line_MHz": 1.96}, "Cu2": {"Vzz_1e21_V_per_m2": 1.42, "asymmetry": 0.01, "isotope": "63Cu", "quadrupole_coupling_size_MHz": 7.54, "highest_NQR_line_MHz": 3.77}, "Cu3": {"Vzz_1e21_V_per_m2": -1.5, "asymmetry": 0.27, "isotope": "63Cu", "quadrupole_coupling_size_MHz": 7.97, "highest_NQR_line_MHz": 4.03}, "Ga": {"Vzz_1e21_V_per_m2": 7.82, "asymmetry": 0.09, "isotope": "69Ga", "quadrupole_coupling_size_MHz": 32.3, "highest_NQR_line_MHz": 16.2}}}, "ground_state": {"method": "r²SCAN", "program": "dft", "energy_above_hull_meV_per_atom": 107, "magnetic_order": "none"}, "notes_on_the_results": {"notes": ["By Löwdin's projections in the DFT code, Pt1's d orbitals hold 9.12 electrons, and dxy + dx²−y² − (dxz + dyz)/2 − dz² is +0.11, with z along the axis of Vzz; Pt2's d orbitals hold 9.15 electrons, and dxy + dx²−y² − (dxz + dyz)/2 − dz² is +0.10, with z along the axis of Vzz. These counts move charge from anions to cations, so they compare only between sites with like neighbours, and to about 0.03 electron. A positive imbalance makes Vzz more positive, but uneven p orbitals, which aren't counted, often outweigh it.", "The gradient at Pt1 and Pt2 is what is left of large parts that cancel.", "At Cu1, Cu2, Cu3 and Ga, a coarser mesh of k-points may change the gradient by up to a quarter, or by 0.04 × 10²¹ V/m² where it is small.", "We haven't compared a gradient at Pt1 and Pt2 with measurement, so the known error doesn't cover it."]}, "run_times": {"this_property": ["r²SCAN single point with electric field gradients (6 atoms, 4,704 k-points): 62 s on 4 vCPUs (Intel Xeon).", "r²SCAN single point with electric field gradients on a coarser k-mesh as a check (6 atoms, 2,244 k-points): 63 s on 4 vCPUs (Intel Xeon).", "r²SCAN single point (6 atoms, 1,040 k-points): 29 s on 4 vCPUs (AMD EPYC).", "Together these used 10 vCPU-minutes."]}}